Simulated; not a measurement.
{"material": "amorphous SiO₂/largely crystalline HfO₂ with an oxide layer of 75% Tb and 25% Mg", "family": "dipole layers between amorphous silica and largely crystalline hafnia", "design": {"dopant": "Tb", "codopant": "Mg", "share": 25}, "added_cations_1e14_per_cm2": {"Mg": 1.81, "Tb": 5.44}, "method": "Learned potentials made this structure. NEP89 quenched the two films, and PET-MAD relaxed them, and then, with every mass set to 25 u, melted the middle of the stack at 5000 K, held it at 3200 K for 4.5 ps, cooled it to 1400 K in 9 ps and then to 100 K, and relaxed it. r²SCAN in our DFT code at 500 eV (PAW, Γ point, dipole correction) then relaxed it for up to 12 steps, towards 0.12 eV/Å. Atoms tagged 0 stayed where the potentials put them, and those tagged 2 moved as one body. The undoped stacks' and crystalline oxides' values were calculated beforehand in our DFT code, with the same PAW files. A threshold shift is the vacuum step of a blank, which is the same stack with a layer of HfO₂, less this stack's. The learned potential is poor for open 4f shells, so it melted Y in place of Tb, and only the DFT relaxation tells the two apart. There Tb is trivalent, with its 4f electrons held in the core, so their levels are left out of the gap.", "check_against_measurements": "This method missed its check: for six elements, differences between mean shifts were 0.32 V off, where 0.25 was allowed and predicting no change gives 0.44. That supports a large change's direction, and not its size. The other quantities are unchecked. No measured shift was compared for Tb.", "limits": "There is no silicon channel, gate metal or fixed charge, and the layer was put at the interface by hand. The potentials have no explicit long-range electrostatics. PET-MAD's energies favour large dipoles more than r²SCAN's do, so it probably exaggerates differences between layers. The slab's free faces can set its gap. The melt's height is fixed by an assumed volume for each oxide, which the added thickness mostly repeats.", "note": "This is one small glass. Its step scatters from glass to glass by 0.6 to 1.2 V, depending on the layer, so only the mean of many is a prediction. A state's shares are as our DFT code divides it among the atoms, and another division would give other shares.", "caution": "Some of these results are doubtful; see the notes after them.", "zero_of_the_shifts": "The blank only adds HfO₂ to HfO₂, which should shift nothing, yet its vacuum step lies 0.26 ± 0.05 V from that of the stack with no layer, for an unknown cause. So the zero of these shifts is unsure by about that much, and those from the blank were mostly more negative than the measured ones.", "threshold_shift_of_all_cells_V": {"mean": -0.389, "standard_error": 0.071, "cells": 128, "mean_from_the_stack_with_no_layer": -0.124}, "r2SCAN": {"vacuum_step_hafnia_less_silica_eV": -0.056, "slab_gap_eV": 3.64, "highest_filled_state_shares": {"Si": 0.01, "O": 0.95, "Hf": 0.03, "Tb": 0.01, "Mg": 0.0}, "lowest_empty_state_shares": {"Si": 0.16, "O": 0.68, "Hf": 0.01, "Tb": 0.1, "Mg": 0.05}, "threshold_shift_V": -1.488, "largest_force_left_eV_per_angstrom": 0.057, "dopants": {"Mg": {"effective_coordination_number": 3.78, "oxygen_bond_angstrom": 1.977, "share_of_its_oxygens_on_Si": 0.75, "share_of_its_oxygens_on_Hf": 0.12}, "Tb": {"effective_coordination_number": 5.25, "oxygen_bond_angstrom": 2.287, "share_of_its_oxygens_on_Si": 0.3, "share_of_its_oxygens_on_Hf": 0.73}}, "Si_O_Si_bridges": 42, "oxygens_on_one_Si": 12, "O_O_bonds": 0}, "structure_from_the_learned_potentials": {"cell_angstrom": [10.5, 10.5, 29.0], "elements": "Si O Si Si Si O O O O Si O O Si O O O O O Si O O Si O O Si Si O Si O Si O O O O Si O O Si O Si O O O Si Si O Si Si Si O Si O O O Si O O O O O O O O Si O O O O O Si O O Hf O Hf O O O O O O Hf O O O Hf Hf O Hf O O Hf Hf Hf O O Hf O Hf O O Hf Hf Hf O Hf O O O Hf O O Hf Hf Hf O O O O O O Hf O O Hf O O O O O O O O O O Hf O O Hf Hf O O O O O O Tb O Tb O Mg Tb O O O Tb O Tb O O Mg Tb O", "tags": "0000100111000100000111001101100111011011100001101100001110011011110010002212121222122121222221112111211221222211221221211221112222211111121111111111111111111111111", "positions_angstrom": [[8.664, 9.329, 6.269], [10.185, 8.838, 6.208], [7.684, 6.596, 6.122], [7.259, 2.282, 8.548], [7.962, 8.796, 11.594], [2.057, 10.131, 6.19], [5.978, 1.662, 7.754], [2.683, 5.508, 11.465], [4.344, 7.614, 12.013], [2.778, 2.369, 9.12], [9.453, 3.037, 5.275], [3.985, 9.291, 7.665], [4.941, 5.082, 6.295], [8.804, 10.18, 11.419], [10.035, 4.465, 7.524], [1.264, 8.725, 8.254], [8.048, 9.364, 7.789], [1.68, 3.224, 8.321], [7.469, 8.053, 8.589], [4.291, 10.265, 12.931], [3.358, 7.445, 9.584], [9.752, 10.239, 16.404], [6.226, 5.941, 5.779], [8.746, 0.332, 5.659], [5.246, 4.417, 9.243], [3.873, 6.488, 10.963], [8.416, 2.32, 7.433], [8.346, 1.259, 11.345], [5.074, 5.524, 10.45], [5.539, 1.998, 6.208], [4.389, 0.881, 5.938], [0.069, 6.183, 12.48], [9.702, 6.899, 14.816], [7.782, 1.468, 9.824], [3.386, 0.126, 6.98], [2.324, 1.895, 10.564], [0.431, 4.682, 9.976], [2.026, 5.938, 6.143], [7.339, 1.745, 12.459], [4.879, 9.198, 11.88], [4.097, 3.292, 9.528], [6.88, 1.986, 5.286], [7.811, 8.13, 5.521], [4.512, 8.522, 8.966], [0.859, 4.606, 8.438], [0.944, 6.958, 10.334], [0.179, 2.634, 12.734], [1.22, 8.806, 6.632], [0.926, 5.519, 11.308], [6.705, 3.731, 9.126], [9.922, 4.499, 5.895], [8.8, 5.603, 5.5], [1.813, 5.718, 7.744], [5.887, 7.891, 8.448], [9.21, 6.486, 13.344], [9.879, 1.928, 11.437], [8.626, 7.856, 12.656], [4.932, 5.23, 7.899], [3.539, 5.602, 5.677], [1.75, 9.446, 10.739], [1.404, 1.532, 12.986], [0.9, 5.006, 5.379], [4.732, 9.487, 10.254], [1.613, 8.244, 9.758], [6.485, 9.215, 12.132], [7.88, 8.08, 10.129], [4.967, 3.49, 5.984], [1.839, 7.519, 5.89], [9.324, 1.309, 16.314], [8.409, 1.913, 5.862], [7.998, 6.759, 7.737], [3.024, 1.074, 8.223], [6.217, 5.2, 22.199], [7.328, 3.45, 21.908], [4.966, 10.485, 19.6], [10.05, 10.448, 21.711], [7.83, 6.863, 17.854], [7.659, 1.701, 23.722], [8.152, 5.299, 13.209], [4.85, 1.698, 23.674], [10.049, 3.443, 21.707], [3.552, 10.447, 23.298], [4.936, 2.956, 13.254], [2.08, 10.447, 21.906], [7.33, 10.452, 21.909], [0.966, 6.653, 15.723], [0.965, 1.697, 22.188], [0.64, 3.398, 17.915], [0.967, 8.698, 22.19], [2.408, 8.698, 23.72], [2.408, 1.7, 23.714], [8.804, 3.448, 23.296], [0.967, 5.196, 22.189], [9.895, 3.319, 19.542], [8.516, 8.937, 19.446], [8.341, 3.653, 16.259], [6.218, 8.702, 22.197], [5.28, 7.905, 17.578], [7.09, 8.719, 17.983], [5.124, 5.361, 17.96], [4.801, 10.45, 21.715], [4.849, 6.764, 19.485], [2.257, 4.872, 18.623], [8.804, 10.45, 23.297], [7.661, 5.199, 23.725], [10.454, 3.103, 15.838], [10.102, 1.698, 23.667], [4.851, 5.199, 23.673], [2.079, 6.948, 21.907], [6.214, 1.701, 22.198], [2.539, 7.7, 15.07], [0.124, 9.624, 15.234], [3.553, 6.947, 23.299], [3.55, 3.448, 23.298], [9.755, 10.498, 19.681], [10.047, 6.946, 21.707], [4.851, 8.697, 23.67], [2.986, 7.258, 18.924], [2.408, 5.197, 23.719], [0.695, 8.846, 20.025], [5.679, 1.757, 20.137], [8.807, 6.948, 23.298], [7.661, 8.704, 23.724], [0.707, 1.6, 20.024], [5.055, 3.646, 19.507], [0.519, 7.32, 17.628], [4.8, 6.948, 21.714], [10.102, 5.196, 23.664], [4.8, 3.448, 21.715], [2.08, 3.449, 21.902], [10.103, 8.693, 23.666], [0.695, 5.12, 19.964], [0.154, 10.234, 17.837], [2.59, 9.934, 16.839], [3.079, 10.365, 19.234], [1.88, 8.766, 18.355], [3.628, 5.12, 20.038], [7.329, 6.951, 21.914], [7.365, 1.639, 17.008], [7.167, 4.972, 17.353], [2.563, 5.597, 16.822], [5.857, 8.659, 19.987], [6.203, 5.255, 20.15], [0.772, 4.739, 15.238], [6.191, 0.169, 17.98], [1.49, 1.76, 15.814], [2.113, 10.169, 14.828], [6.207, 5.292, 15.566], [9.585, 6.837, 19.344], [6.413, 3.142, 17.997], [1.04, 0.6, 11.226], [1.996, 1.448, 17.927], [3.324, 3.083, 18.534], [6.538, 1.656, 15.266], [9.662, 2.821, 13.936], [7.127, 3.712, 14.168], [8.271, 9.616, 16.64], [4.39, 6.512, 16.135], [8.713, 4.74, 18.919], [1.023, 3.937, 12.235], [5.751, 1.151, 13.51], [3.135, 3.076, 12.262], [8.736, 1.654, 19.059]]}, "structure_after_r2SCAN": {"cell_angstrom": [10.5, 10.5, 29.0], "elements": "Si O Si Si Si O O O O Si O O Si O O O O O Si O O Si O O Si Si O Si O Si O O O O Si O O Si O Si O O O Si Si O Si Si Si O Si O O O Si O O O O O O O O Si O O O O O Si O O Hf O Hf O O O O O O Hf O O O Hf Hf O Hf O O Hf Hf Hf O O Hf O Hf O O Hf Hf Hf O Hf O O O Hf O O Hf Hf Hf O O O O O O Hf O O Hf O O O O O O O O O O Hf O O Hf Hf O O O O O O Tb O Tb O Mg Tb O O O Tb O Tb O O Mg Tb O", "tags": "0000100111000100000111001101100111011011100001101100001110011011110010002212121222122121222221112111211221222211221221211221112222211111121111111111111111111111111", "positions_angstrom": [[8.664, 9.329, 6.269], [10.185, 8.838, 6.208], [7.684, 6.596, 6.122], [7.259, 2.282, 8.548], [7.948, 8.719, 11.618], [2.057, 10.131, 6.19], [5.978, 1.662, 7.754], [2.657, 5.457, 11.418], [4.294, 7.568, 11.983], [2.808, 2.386, 9.113], [9.453, 3.037, 5.275], [3.985, 9.291, 7.665], [4.941, 5.082, 6.295], [8.764, 10.112, 11.42], [10.035, 4.465, 7.524], [1.264, 8.725, 8.254], [8.048, 9.364, 7.789], [1.68, 3.224, 8.321], [7.469, 8.053, 8.589], [4.239, 10.172, 12.923], [3.354, 7.436, 9.558], [9.813, 10.013, 16.145], [6.226, 5.941, 5.779], [8.746, 0.332, 5.659], [5.271, 4.411, 9.232], [3.844, 6.446, 10.926], [8.416, 2.32, 7.433], [8.306, 1.18, 11.282], [5.073, 5.515, 10.432], [5.539, 1.998, 6.208], [4.389, 0.881, 5.938], [0.167, 6.276, 12.516], [9.652, 6.615, 14.84], [7.738, 1.367, 9.763], [3.386, 0.126, 6.98], [2.376, 1.936, 10.569], [0.363, 4.755, 9.934], [2.026, 5.938, 6.143], [7.28, 1.689, 12.362], [4.86, 9.133, 11.87], [4.143, 3.273, 9.435], [6.88, 1.986, 5.286], [7.811, 8.13, 5.521], [4.512, 8.522, 8.966], [0.859, 4.606, 8.438], [0.952, 6.98, 10.335], [0.065, 2.631, 12.603], [1.22, 8.806, 6.632], [0.892, 5.526, 11.295], [6.739, 3.734, 9.129], [9.922, 4.499, 5.895], [8.8, 5.603, 5.5], [1.813, 5.718, 7.744], [5.887, 7.891, 8.448], [9.222, 6.386, 13.31], [9.824, 1.883, 11.297], [8.602, 7.786, 12.694], [4.932, 5.23, 7.899], [3.539, 5.602, 5.677], [1.786, 9.469, 10.715], [1.319, 1.579, 12.882], [0.9, 5.006, 5.379], [4.727, 9.474, 10.256], [1.626, 8.251, 9.755], [6.456, 9.119, 12.139], [7.878, 8.036, 10.13], [4.967, 3.49, 5.984], [1.839, 7.519, 5.89], [9.364, 1.078, 16.072], [8.409, 1.913, 5.862], [7.998, 6.759, 7.737], [3.024, 1.074, 8.223], [6.293, 4.982, 21.969], [7.405, 3.232, 21.678], [5.038, 10.252, 19.387], [10.126, 10.23, 21.481], [7.867, 6.648, 17.74], [7.736, 1.483, 23.492], [8.246, 5.174, 12.973], [4.927, 1.48, 23.444], [10.125, 3.225, 21.476], [3.629, 10.23, 23.067], [4.912, 2.901, 13.205], [2.157, 10.229, 21.675], [7.407, 10.235, 21.679], [1.06, 6.339, 15.482], [1.042, 1.48, 21.958], [0.698, 3.213, 17.672], [1.043, 8.48, 21.96], [2.485, 8.481, 23.49], [2.484, 1.482, 23.484], [8.881, 3.23, 23.065], [1.043, 4.978, 21.959], [9.987, 3.114, 19.328], [8.591, 8.758, 19.229], [8.425, 3.453, 16.136], [6.294, 8.484, 21.967], [5.351, 7.724, 17.367], [7.176, 8.515, 17.769], [5.158, 5.156, 17.744], [4.877, 10.233, 21.484], [4.932, 6.55, 19.274], [2.348, 4.734, 18.402], [8.88, 10.232, 23.067], [7.738, 4.981, 23.494], [10.516, 2.873, 15.68], [10.179, 1.481, 23.437], [4.928, 4.981, 23.443], [2.155, 6.73, 21.676], [6.291, 1.483, 21.968], [2.556, 7.474, 14.831], [0.169, 9.439, 14.942], [3.63, 6.729, 23.068], [3.627, 3.23, 23.067], [9.854, 10.278, 19.445], [10.124, 6.729, 21.477], [4.927, 8.48, 23.44], [3.06, 6.976, 18.617], [2.484, 4.98, 23.489], [0.782, 8.616, 19.774], [5.724, 1.53, 19.912], [8.883, 6.73, 23.068], [7.737, 8.486, 23.494], [0.8, 1.386, 19.777], [5.086, 3.419, 19.309], [0.629, 7.024, 17.397], [4.876, 6.73, 21.484], [10.179, 4.978, 23.434], [4.876, 3.23, 21.485], [2.156, 3.232, 21.672], [10.179, 8.475, 23.436], [0.785, 4.896, 19.747], [0.223, 9.983, 17.579], [2.676, 9.696, 16.615], [3.158, 10.101, 19.003], [1.956, 8.519, 18.099], [3.694, 4.922, 19.845], [7.405, 6.734, 21.684], [7.439, 1.456, 16.863], [7.232, 4.771, 17.224], [2.635, 5.335, 16.536], [5.933, 8.441, 19.768], [6.275, 5.037, 19.901], [0.898, 4.426, 14.902], [6.297, -0.041, 17.791], [1.527, 1.516, 15.621], [2.2, 9.922, 14.606], [6.338, 5.133, 15.406], [9.677, 6.634, 19.142], [6.476, 2.944, 17.834], [1.061, 0.633, 11.149], [2.088, 1.234, 17.732], [3.383, 2.91, 18.308], [6.557, 1.5, 15.152], [9.54, 2.705, 13.801], [7.244, 3.571, 14.039], [8.366, 9.33, 16.401], [4.491, 6.315, 15.928], [8.802, 4.523, 18.729], [0.864, 3.957, 12.125], [5.695, 1.105, 13.445], [3.016, 3.086, 12.399], [8.841, 1.439, 18.812]]}, "notes_on_the_results": {"known_limit": "Where our DFT code holds a lanthanide's 4f shell in the core, it uses pslibrary's PAW files with an added f projector. That projector was set by agreement with VASP, so a repeat in VASP isn't wholly independent. "}, "run_times": ["melt and quench of 2 cells with the learned potential PET-MAD, 64 runs (163 atoms): 2,876 to 5,284 s each on 4 vCPUs (AMD EPYC, Intel Xeon).", "r²SCAN relaxation in our DFT code, 128 runs (163 atoms): 132 to 1,214 s each on 16 vCPUs (AMD EPYC, Intel Xeon).", "HSE06 single point in our DFT code, 4 runs (163 atoms): 536 to 1,090 s each on 16 vCPUs (AMD EPYC, Intel Xeon)."]}